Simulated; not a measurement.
{"formula": "KNaPbS2", "space_group": "C2/m", "property": "band gap", "method": {"name": "HSE06, without phonons or spin–orbit coupling, but for the values that name the coupling", "program": "dft", "known_error": "In our tests on 56 compounds of Tl, Pb or Bi, HSE06 without spin–orbit coupling missed the measured gap by 0.5 eV on average, and was usually too wide."}, "notes": ["The change that spin–orbit coupling makes to the gap is from HSE06 made self-consistent with it.", "In our tests on 16 gaps under 4 eV, HSE06 with the coupling was 0.2 eV narrower than measured on average, and it can be 1 eV narrower in an ionic crystal.", "Coordinates of k are in the reciprocal axes of the conventional cell."], "values": {"band_gap_eV": 2.33, "gap_type": "indirect", "valence_top_at": "Γ", "conduction_bottom_at": "zone-boundary point k = (1, 0, 0)", "least_direct_gap_eV": 2.5, "least_direct_gap_at": "zone-boundary point k = (1, 0, 0)", "band_gap_with_spin_orbit_eV": 2.16, "least_direct_gap_with_spin_orbit_eV": 2.33}, "structure": {"cell": {"a": 15.203, "b": 4.464, "c": 8.833, "beta": 89.27}, "sites": [["K", "4i", 0.1887, 0, 0.1839], ["Na", "4i", 0.1919, 0, 0.5673], ["Pb", "4i", 0.4524, 0, 0.2647], ["S", "4i", 0.1415, 0, 0.8499], ["S", "4i", 0.3728, 0, 0.5425]], "relaxed_in": "r²SCAN+rVV10", "starting_structure": "a calculated one from the Alexandria database"}, "ground_state": {"method": "r²SCAN+rVV10", "program": "dft", "energy_above_hull_meV_per_atom": 110, "band_gap_eV": 1.92, "band_gap_with_spin_orbit_eV": 1.75, "magnetic_order": "none"}, "run_times": {"this_property": ["HSE06 single point with band energies (10 atoms, 30 k-points, bands at 6 k-points): 18 s on 16 vCPUs (Intel Xeon).", "HSE06 single point (10 atoms, 12 k-points): 9 s on 16 vCPUs (Intel Xeon).", "HSE06+SOC single point (10 atoms, 12 k-points): 49 s on 16 vCPUs (Intel Xeon).", "Together these used 20 vCPU-minutes."]}}